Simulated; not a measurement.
{"material": "TaRh₃ on InAlP₂(001)", "family": "metallic compounds on III–V and II–VI semiconductors", "design": {"semiconductor": "InAlP2", "face": "(001)", "contact": "TaRh3"}, "name": "TaRh₃ on InAlP₂(001)", "semiconductor": "InAlP2", "semiconductor_face": "(001)", "contact": "TaRh3", "contact_structure": "relaxed from COD 1537859", "contact_space_group": "Pm-3m", "spin": "none, so any magnetic order is left out", "terminating_element": null, "segregated_element": null, "method": "Periodic cells of alternating semiconductor and contact, each with two interfaces and its own orientation of the contact, which takes the strain. The learned potential PET-MAD chose each cell's endings and arrangement. Our DFT code then relaxed all but the semiconductor's middle in r²SCAN (PAW, 480 eV). A barrier joins r²SCAN's Fermi level to the bulk's HSE06 band edges through the electrostatic potential in that middle, with spin–orbit coupling in the valence edge. It and the interface energy are means of the cell's two interfaces. The interface energy is against the bulk semiconductor and the strained contact, whose strain energy is the learned potential's, at the chemical potentials given, which are in the middle of any range that is left free, and against the pure element for any added atoms. That with no reservoir has each cell at the potentials that favour it least, of those that the two crystals allow with the difference between the two mixed elements held as given. A relaxation has settled once its forces are under 0.12 eV/Å and the next step promises under 0.03 eV, or once they are under 0.35 eV/Å and two steps have gained under 0.03 eV.", "check_against_measurements": {"summary": "This method failed its comparison with measurements on such contacts. Against 47 published barriers of cleanly laid contacts on III–V crystals, nearly all pure metals and two on an antimony-covered face, it was 0.30 eV off (root mean square), and 0.19 eV too low on average. The difference between two contacts on one crystal was 0.22 eV off, which is worse than the 0.17 eV of predicting none, though the difference between two semiconductors under one metal did beat that. These compounds, the ordered alloys and interface energies are unchecked. So these values are this method's, and aren't known to be a real contact's.", "properties": {}}, "notes": ["every interface is clean and at 0 K; the search lets the outer 3 to 4 Å of each crystal mix, which for a reactive metal can take up most or all of the contact, as that may be only 11 Å thick", "the search is short and can miss the lowest arrangement, and the barriers have no image lowering or band bending", "the k-mesh is shifted to leave out the zone's centre, so states at a band's very edge aren't sampled; a negative barrier means that the Fermi level lies in the band, and its size is rough", "VASP supplied the band edges' small steps from the k-mesh to the true extrema, and the spin–orbit shift", "the two mixed elements' chemical potentials differ as the energies of formation of InP and AlP do, or as nearly as the contact allows", "InAlP₂ is an ordered crystal, which stands for the alloy with equal parts"], "caution": "Some of these results are doubtful; see the notes after them.", "electron_barrier_eV": 0.86, "hole_barrier_eV": 1.37, "hse06_band_gap_eV": 2.23, "interface_energy_J_per_m2": -0.28, "interface_energy_with_no_reservoir_J_per_m2": 0.33, "values_are": "means over the cells", "cells_without_a_result": 0, "barrier_standard_error_eV": 0.18, "barrier_standard_error_is": "from the difference between a cell's two interfaces", "chemical_potentials_against_the_elements_eV": {"In": -0.36, "Al": -1.1, "P": -0.36, "Ta": -1.3, "Rh": -0.43}, "cells": [{"contact_face": "(100)", "contact_strains_percent": [3.8, 3.8], "area_angstrom2": 64.4, "formula": "Al16In16P36Rh44Ta12", "electron_barrier_eV": 0.86, "hole_barrier_eV": 1.37, "interface_energy_J_per_m2": -0.28, "rough_electron_barriers_at_the_semiconductors_upper_and_lower_faces_from_the_field_in_its_middle_eV": [1.04, 0.68], "k_mesh": [4, 4, 1], "largest_force_eV_per_angstrom": 0.037, "relaxation_settled": true, "thickest_mixed_layer_angstrom": 0.0, "contact_atoms": 56, "contact_atoms_over_3.6_angstrom_from_the_semiconductors": 32, "structure_from_the_learned_potential": {"lattice_angstrom": [[8.024, 0.0, 0.0], [0.0, 8.024, 0.0], [0.005, -0.022, 36.633]], "species": ["Rh", "Rh", "Rh", "Rh", "Ta", "Ta", "Ta", "Ta", "Rh", "Rh", "Rh", "Rh", "Rh", "Rh", "Rh", "Rh", "P", "P", "P", "P", "In", "In", "In", "In", "P", "P", "P", "P", "Al", "Al", "Al", "Al", "P", "P", "P", "P", "In", "In", "In", "In", "P", "P", "P", "P", "Al", "Al", "Al", "Al", "P", "P", "P", "P", "In", "In", "In", "In", "P", "P", "P", "P", "Al", "Al", "Al", "Al", "P", "P", "P", "P", "In", "In", "In", "In", "P", "P", "P", "P", "Al", "Al", "Al", "Al", "P", "P", "P", "P", "Rh", "Rh", "Rh", "Rh", "Rh", "Rh", "Rh", "Rh", "Ta", "Ta", "Ta", "Ta", "Rh", "Rh", "Rh", "Rh", "Rh", "Rh", "Rh", "Rh", "Rh", "Rh", "Rh", "Rh", "Rh", "Rh", "Rh", "Rh", "Ta", "Ta", "Ta", "Ta", "Rh", "Rh", "Rh", "Rh", "Rh", "Rh", "Rh", "Rh"], "cartesian_positions_angstrom": [[2.002, 8.025, -14.61], [6.014, 4.013, -14.61], [6.012, 8.027, -14.61], [2.0, 4.015, -14.61], [4.001, 2.008, -14.556], [8.013, 6.019, -14.556], [3.999, 6.022, -14.556], [8.01, 2.01, -14.556], [4.003, 4.015, -12.697], [8.014, 8.027, -12.697], [4.003, 8.027, -12.696], [8.014, 4.015, -12.696], [1.997, 2.009, -12.668], [6.009, 6.021, -12.668], [6.009, 2.009, -12.667], [1.997, 6.021, -12.667], [1.995, 8.028, -11.528], [6.007, 4.016, -11.528], [1.996, 4.015, -11.528], [6.008, 8.027, -11.528], [2.013, 6.024, -9.828], [6.025, 2.012, -9.828], [6.025, 6.024, -9.828], [2.013, 2.012, -9.828], [4.018, 6.025, -8.294], [0.007, 6.024, -8.294], [0.007, 2.013, -8.294], [4.019, 2.013, -8.294], [0.004, 4.019, -6.994], [4.016, 4.019, -6.994], [4.016, 8.031, -6.994], [8.027, 8.031, -6.994], [6.022, 0.0, -5.708], [6.022, 4.012, -5.708], [2.01, 0.0, -5.708], [2.01, 4.012, -5.708], [6.018, 6.018, -4.14], [6.018, 2.006, -4.14], [2.006, 6.018, -4.14], [2.006, 2.006, -4.14], [0.0, 6.018, -2.588], [0.0, 2.006, -2.588], [4.012, 6.018, -2.588], [4.012, 2.006, -2.588], [0.0, 0.0, -1.294], [8.024, 4.012, -1.294], [4.012, 8.024, -1.294], [4.012, 4.012, -1.294], [6.018, 0.0, 0.0], [6.018, 4.012, 0.0], [2.006, 0.0, 0.0], [2.006, 4.012, 0.0], [6.018, 6.018, 1.552], [6.018, 2.006, 1.552], [2.006, 6.018, 1.552], [2.006, 2.006, 1.552], [0.0, 6.018, 3.104], [0.0, 2.006, 3.104], [4.012, 6.018, 3.104], [4.012, 2.006, 3.104], [0.0, 0.0, 4.398], [8.024, 4.012, 4.398], [4.012, 8.024, 4.398], [4.012, 4.012, 4.398], [6.018, -0.006, 5.7], [6.018, 4.006, 5.7], [2.006, -0.006, 5.7], [2.006, 4.005, 5.7], [6.014, 2.0, 7.245], [2.002, 2.0, 7.245], [6.014, 6.012, 7.245], [2.002, 6.012, 7.245], [8.02, 1.99, 8.796], [4.008, 1.99, 8.796], [4.008, 6.002, 8.796], [8.02, 6.002, 8.796], [4.014, 3.996, 10.085], [4.014, 8.008, 10.085], [0.002, 8.008, 10.084], [0.002, 3.996, 10.084], [2.005, 8.002, 11.492], [6.016, 3.99, 11.492], [2.004, 3.99, 11.492], [6.016, 8.002, 11.492], [4.009, 3.99, 12.657], [8.021, 8.002, 12.657], [8.021, 3.99, 12.658], [4.009, 8.002, 12.658], [6.016, 5.996, 12.686], [2.004, 1.984, 12.686], [2.004, 5.996, 12.686], [6.016, 1.984, 12.686], [8.018, 5.997, 14.555], [4.007, 5.995, 14.555], [8.018, 1.983, 14.555], [4.006, 1.985, 14.555], [6.015, 8.003, 14.604], [6.014, 3.992, 14.604], [2.002, 8.003, 14.604], [2.003, 3.991, 14.604], [8.021, 3.99, 16.446], [8.021, 8.002, 16.447], [4.009, 3.99, 16.447], [4.009, 8.002, 16.446], [2.001, 1.985, 16.453], [2.001, 5.997, 16.453], [6.013, 1.985, 16.453], [6.013, 5.997, 16.453], [2.003, 3.992, 18.314], [2.003, 8.004, 18.314], [6.015, 3.992, 18.314], [6.015, 8.003, 18.314], [8.018, 1.986, 18.315], [8.018, 5.998, 18.315], [4.006, 1.986, 18.315], [4.006, 5.998, 18.315], [8.022, 3.99, 20.176], [8.022, 8.002, 20.177], [4.011, 3.99, 20.177], [4.011, 8.002, 20.176], [2.002, 1.986, 20.181], [2.002, 5.998, 20.18], [6.014, 1.986, 20.18], [6.014, 5.998, 20.181]]}, "structure_relaxed_in_r2scan": {"lattice_angstrom": [[8.024, 0.0, 0.0], [0.0, 8.024, 0.0], [0.004, -0.023, 36.588]], "species": ["Rh", "Rh", "Rh", "Rh", "Ta", "Ta", "Ta", "Ta", "Rh", "Rh", "Rh", "Rh", "Rh", "Rh", "Rh", "Rh", "P", "P", "P", "P", "In", "In", "In", "In", "P", "P", "P", "P", "Al", "Al", "Al", "Al", "P", "P", "P", "P", "In", "In", "In", "In", "P", "P", "P", "P", "Al", "Al", "Al", "Al", "P", "P", "P", "P", "In", "In", "In", "In", "P", "P", "P", "P", "Al", "Al", "Al", "Al", "P", "P", "P", "P", "In", "In", "In", "In", "P", "P", "P", "P", "Al", "Al", "Al", "Al", "P", "P", "P", "P", "Rh", "Rh", "Rh", "Rh", "Rh", "Rh", "Rh", "Rh", "Ta", "Ta", "Ta", "Ta", "Rh", "Rh", "Rh", "Rh", "Rh", "Rh", "Rh", "Rh", "Rh", "Rh", "Rh", "Rh", "Rh", "Rh", "Rh", "Rh", "Ta", "Ta", "Ta", "Ta", "Rh", "Rh", "Rh", "Rh", "Rh", "Rh", "Rh", "Rh"], "cartesian_positions_angstrom": [[2.0, 8.027, -14.586], [6.012, 4.015, -14.586], [6.011, 8.027, -14.586], [1.999, 4.016, -14.586], [4.005, 2.01, -14.55], [8.016, 6.021, -14.55], [4.005, 6.022, -14.55], [8.016, 2.01, -14.55], [4.005, 4.016, -12.702], [8.017, 8.027, -12.702], [4.005, 8.027, -12.701], [8.017, 4.016, -12.701], [2.0, 2.01, -12.668], [6.012, 6.022, -12.668], [6.012, 2.01, -12.667], [2.0, 6.022, -12.667], [1.998, 8.027, -11.542], [6.01, 4.016, -11.542], [1.999, 4.015, -11.542], [6.01, 8.027, -11.542], [2.01, 6.022, -9.845], [6.022, 2.01, -9.844], [6.022, 6.022, -9.844], [2.01, 2.01, -9.844], [4.016, 6.021, -8.306], [0.004, 6.021, -8.306], [0.004, 2.009, -8.306], [4.016, 2.009, -8.306], [0.002, 4.015, -7.001], [4.014, 4.015, -7.001], [4.014, 8.027, -7.001], [8.026, 8.027, -7.001], [6.02, 0.0, -5.7], [6.02, 4.012, -5.7], [2.008, 0.0, -5.7], [2.008, 4.012, -5.7], [6.018, 6.018, -4.14], [6.018, 2.006, -4.14], [2.006, 6.018, -4.14], [2.006, 2.006, -4.14], [0.0, 6.018, -2.588], [0.0, 2.006, -2.588], [4.012, 6.018, -2.588], [4.012, 2.006, -2.588], [0.0, 0.0, -1.294], [8.024, 4.012, -1.294], [4.012, 8.024, -1.294], [4.012, 4.012, -1.294], [6.018, 0.0, 0.0], [6.018, 4.012, 0.0], [2.006, 0.0, 0.0], [2.006, 4.012, 0.0], [6.018, 6.018, 1.552], [6.018, 2.006, 1.552], [2.006, 6.018, 1.552], [2.006, 2.006, 1.552], [0.0, 6.018, 3.104], [0.0, 2.006, 3.104], [4.012, 6.018, 3.104], [4.012, 2.006, 3.104], [0.0, 0.0, 4.398], [8.024, 4.012, 4.398], [4.012, 8.024, 4.398], [4.012, 4.012, 4.398], [6.018, -0.004, 5.698], [6.018, 4.007, 5.698], [2.006, -0.004, 5.698], [2.006, 4.007, 5.698], [6.016, 2.001, 7.255], [2.004, 2.001, 7.255], [6.016, 6.012, 7.255], [2.004, 6.012, 7.255], [8.022, 1.996, 8.811], [4.01, 1.995, 8.811], [4.01, 6.007, 8.811], [8.022, 6.007, 8.811], [4.011, 4.001, 10.1], [4.011, 8.012, 10.1], [-0.001, 8.012, 10.1], [-0.001, 4.001, 10.1], [2.004, 8.005, 11.502], [6.016, 3.993, 11.502], [2.004, 3.993, 11.502], [6.016, 8.005, 11.502], [4.009, 3.994, 12.681], [8.021, 8.006, 12.681], [8.021, 3.994, 12.681], [4.009, 8.006, 12.681], [6.015, 5.999, 12.721], [2.003, 1.988, 12.721], [2.003, 5.999, 12.721], [6.015, 1.988, 12.721], [8.021, 5.999, 14.555], [4.009, 5.999, 14.555], [8.021, 1.987, 14.555], [4.009, 1.987, 14.555], [6.016, 8.005, 14.594], [6.015, 3.993, 14.594], [2.003, 8.005, 14.594], [2.004, 3.993, 14.594], [8.021, 3.993, 16.445], [8.021, 8.005, 16.445], [4.009, 3.993, 16.445], [4.009, 8.005, 16.445], [2.003, 1.987, 16.445], [2.003, 5.999, 16.445], [6.015, 1.987, 16.445], [6.015, 5.999, 16.445], [2.003, 3.992, 18.302], [2.003, 8.004, 18.302], [6.015, 3.992, 18.302], [6.015, 8.004, 18.302], [8.021, 1.987, 18.298], [8.02, 5.999, 18.298], [4.008, 1.987, 18.298], [4.009, 5.999, 18.298], [8.021, 3.992, 20.156], [8.021, 8.004, 20.156], [4.009, 3.992, 20.156], [4.009, 8.004, 20.156], [2.003, 1.986, 20.162], [2.003, 5.998, 20.162], [6.015, 1.986, 20.162], [6.015, 5.998, 20.162]]}}], "notes_on_the_results": {"notes": ["in cell 1 the two interfaces together are rich in the semiconductor's anions, as the search could choose among a face's endings and add atoms; a real contact with fewer to draw on could have another barrier", "a negative interface energy may mean that the two crystals gain by reacting, or may come from where a free chemical potential was put in its range. The barrier is that of the arrangements found, and another search could give a different one", "the search could add or remove atoms at the chemical potentials given, as if from a reservoir, and the interface energy includes what that gained; had the two crystals been their only source, with pure elements left over or the alloy's proportions shifted, the same cells would give 0.33 J/m², or less if those elements reacted in turn", "along (001) this ordered alloy is a stack of pure planes, and the search tried only three of each face's four endings, so which parent compound's layer meets the contact, and a surplus of up to a plane, may come from that limit or from only a slight preference"]}, "run_times": ["structure search with the learned potential PET-MAD, 4 runs (124 to 158 atoms): 663 to 1,072 s each on 16 vCPUs (AMD EPYC).", "r²SCAN relaxation in our DFT code (124 atoms): 54 s on 16 vCPUs (AMD EPYC).", "r²SCAN single point in our DFT code (124 atoms): 400 s on 16 vCPUs (AMD EPYC)."]}